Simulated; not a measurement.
{"formula": "Ca2MnTcN4", "space_group": "Pmmn", "property": "effective masses", "method": {"name": "r²SCAN without spin–orbit coupling or phonons, as the bare bands' conductivity masses, averaged over each edge's carriers at 300 K", "program": "The DFT code and BoltzTraP2 26.3.1", "known_error": "We have no test on magnets, whose masses depend strongly on the functional."}, "notes": ["A carrier's mass is the harmonic mean over directions.", "The distance to the next band is the least at one k-point, among the states within 0.1 eV of the edge.", "The moments are held in their order, which a real crystal may have lost at 300 K. Another order, even of nearly the same energy, can halve or double a heavy mass.", "Coordinates of k are in the reciprocal axes of the conventional cell.", "The remaining notes are on the crystal's structure and ground state.", "r²SCAN can choose the wrong magnetic order, or give one to a crystal that really has none."], "caution": "Some of these results are doubtful; see the notes after them.", "values": {"electron_mass_mₑ": 0.85, "electron_masses_by_direction_mₑ": {"along b": 0.67, "along a": 0.83, "along c": 1.2}, "electron_density_of_states_mass_mₑ": 1.2, "effective_density_of_conduction_states_at_300_K_per_cm3": 3.4e+19, "conduction_bottom_at": "near k = (0.31, 0.5, 0)", "distance_to_the_next_conduction_band_of_its_spin_eV": 0.41, "hole_mass_mₑ": 1.9, "hole_masses_by_direction_mₑ": {"along a": 0.83, "along c": 3.6, "along b": 8.7}, "hole_density_of_states_mass_mₑ": 3.7, "effective_density_of_valence_states_at_300_K_per_cm3": 1.8e+20, "valence_top_at": "near k = (0.5, 0.5, 0.29)", "distance_to_the_next_valence_band_of_its_spin_eV": 0.74}, "structure": {"origin_choice": 2, "cell": {"a": 5.629, "b": 6.861, "c": 5.809}, "sites": [["Ca", "4e", 0.25, 0.4977, 0.2195], ["Mn", "2a", 0.25, 0.25, 0.7709], ["Tc", "2b", 0.25, 0.75, 0.7764], ["N", "4e", 0.25, -0.0175, 0.6274], ["N", "4f", -0.0047, 0.25, 1.0022]], "relaxed_in": "r²SCAN", "starting_structure": "a calculated one from the Alexandria database"}, "ground_state": {"method": "r²SCAN", "program": "dft", "energy_above_hull_meV_per_atom": 29, "magnetic_order": "antiferromagnetic"}, "notes_on_the_results": {"notes": ["HSE06 puts the valence top at zone-boundary point k = (0.5, 0, 0.5), so the holes' masses may differ from these.", "The gap of these bands, 0.15 eV, is well under HSE06's, 0.93, but HSE06 can overstate the gaps of such compounds, so either may be the nearer.", "The real crystal may be a metal, without these band edges.", "The remaining notes are on the crystal's structure and ground state.", "Calculated moments can open a gap as narrow as this crystal's in one that is really a metal, as r²SCAN's do in TaSe₂, though a real gap may also be wider."]}, "run_times": {"this_property": ["r²SCAN single point with band energies, 6 runs (16 atoms, 200 k-points, spin-polarised): from 18 s (bands at 2 k-points) to 90 s (bands at 320 k-points) on 16 vCPUs, summing to 5.2 min.", "BoltzTraP2, band interpolation and Boltzmann transport (16 atoms, 8 bands, 524 irreducible k-points): 5 s on 4 vCPUs (Intel Xeon).", "Together these used 83 vCPU-minutes."]}}